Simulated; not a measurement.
{"formula": "Mg3InN", "space_group": "Pm-3m", "property": "orbital make-up of the electronic states", "method": {"name": "r²SCAN, with Löwdin's projections of the states", "program": "our DFT code", "known_error": "In our tests on 61 crystals, our DFT code and VASP agreed within 0.05 eV on a centre and 1 point on a share nine times in ten, but another choice of orbitals often changes a share by 10 to 60% of itself, and typically moves a centre by 0.1 eV, or by 0.3 for an early metal's d and 0.7 for a metal's p."}, "notes": ["Our DFT code projects the states on free atoms' orbitals, made orthogonal by Löwdin's method, and our own script averages over energy, so counts and shares are approximate.", "A shell's centre is the mean energy of the middle 80% of its filled states, over all its element's atoms, and its marks are the means around their 10% and 90% points. Its count includes its share of the bonds, so a formally empty shell has one too.", "What a shell has below the lowest energy that is counted, as in the 2s bands of N, O and F, is left out, so its count can be short.", "Energies are from the Fermi level, and states are counted down to −12 eV, or −17 for In 5s. A shell may have gaps between its marks, so its centre is a mean and needn't be a level. Weight in a distant band can pull a mark far out, and the centre too.", "Densities of states are of both spins, and are converged to about 5%, except beside narrow peaks and in dips. Those at the Fermi level are averaged over about 0.1 eV, so beside a steep edge they take in its tail.", "The rest of the states lies in shells that aren't named, such as most elements' outer s, or in no orbital, as between the atoms. Most metals' empty p shells aren't projected on, so their neighbours' counts and shares take in part of that weight.", "These states are calculated without spin–orbit coupling, which would split In 5p."], "structure": {"cell": {"a": 4.36}, "sites": [["Mg", "3c", 0, 0.5, 0.5], ["In", "1a", 0, 0, 0], ["N", "1b", 0.5, 0.5, 0.5]], "relaxed_in": "r²SCAN", "starting_structure": "a calculated one from the Open Quantum Materials Database"}, "values": {"filled_shells": {"In 5s": {"electrons_per_atom": 1.7, "centre_eV": -5.89, "lower_mark_eV": -7.6, "upper_mark_eV": -2.5}, "In 5p": {"electrons_per_atom": 3.4, "centre_eV": -2.22, "lower_mark_eV": -5.2, "upper_mark_eV": -0.4}, "N 2p": {"electrons_per_atom": 4.9, "centre_eV": -3.43, "lower_mark_eV": -5.0, "upper_mark_eV": -1.1}}, "states_at_the_fermi_level_per_eV_per_atom": 0.26, "mean_states_per_eV_per_atom_in_ranges_from_the_fermi_level": {"−1.5 to 0 eV": 0.32, "−0.3 to 0 eV": 0.28, "0 to 0.3 eV": 0.25, "0 to 1.5 eV": 0.27}, "shares_at_the_fermi_level_percent": {"In 5p": 62, "N 2p": 19, "In 5s": 4, "the rest": 15}, "states_at_the_fermi_level_per_eV_per_atom_of_its_element": {"In 5s": 0.05, "In 5p": 0.81, "N 2p": 0.24}}, "ground_state": {"method": "r²SCAN", "program": "our DFT code", "energy_above_hull_meV_per_atom": 99, "magnetic_order": "none"}, "notes_on_the_results": {"notes": ["Within 1.5 eV of the Fermi level the density of states, per eV and atom and averaged over about 0.1 eV, is highest (0.54) at +0.80 eV. It stays above half of that from +0.53 to +1.03 eV. Within 1.5 eV of the Fermi level it is lowest (0.043) at the upper end of that range."]}, "run_times": {"this_property": ["Our DFT code, r²SCAN single point with density of states (5 atoms, 8×8×8 k-mesh, 15×15×15 k-mesh for the density of states): 9 s on 4 vCPUs (AMD EPYC)."]}}